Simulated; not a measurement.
{"series": "added Br (1/4 for each (1×1) cell), on bare bcc (110) faces of the class: metal", "what_changes": "the material, and with it the slab's cell and thickness", "about": "These values are gathered from the members' own records, and the series may have further members that aren't given here. A pair of members is compared in the methods that have both. The methods disagree on it if two put it in opposite orders, each by more than any stated margin, and it's otherwise too close to tell if one is within that margin. Signs are counted likewise. A percentage is null where the mean size is within the margin. Agreement between methods doesn't show that they're right.", "quantities": [{"quantity": "the mean energy of 1/2 Br₂(g) → Br(surface), in eV", "methods_and_checks": ["r²SCAN+rVV10, on the lowest structures that a search on learned potentials and DFT's relaxations found. A mean or a change counts from the starting surface. RPBE and rev-vdW-DF2 are single points on the r²SCAN+rVV10 structures and lattice, and of those only rev-vdW-DF2 has dispersion. The cell keeps the untreated lattice, so a modified layer can be strained. Energies have no zero-point, thermal or spin–orbit terms, and none is a barrier. Against measurements, r²SCAN+rVV10 overbound atoms on metals by a mean 12% of their bonds (28% for halogens), where RPBE erred by 5%, and its shifts of levels were off by 38%. Both missed our marks."], "members": [{"member": "bare Mo(110), at 3.6 per nm²", "note": "The added atoms lie on the surface, and break none of its back bonds.", "r²SCAN+rVV10": -3.09, "RPBE": -2.35, "rev-vdW-DF2": -2.84}, {"member": "bare Nb(110), at 3.3 per nm²", "note": "The added atoms lie on the surface, and break none of its back bonds.", "r²SCAN+rVV10": -3.57, "RPBE": -2.76, "rev-vdW-DF2": -3.22}, {"member": "bare W(110), at 3.5 per nm²", "note": "The added atoms lie on the surface, and break none of its back bonds.", "r²SCAN+rVV10": -2.89, "RPBE": -2.13, "rev-vdW-DF2": -2.64}], "agreement": {"margin": 0.03, "all methods": {"on_each_member's_sign": {"agree": 3, "disagree": 0}, "on_each_pair's_order": {"agree": 3, "disagree": 0}}, "RPBE against r²SCAN+rVV10": {"on_each_member's_sign": {"agree": 3, "disagree": 0}, "on_each_pair's_order": {"agree": 3, "disagree": 0}, "mean_difference": 0.77, "mean_absolute_difference_as_percent_of_the_mean_size": 24.2, "mean_absolute_difference_in_changes_between_members_as_percent_of_their_mean_size": 10.3}, "rev-vdW-DF2 against r²SCAN+rVV10": {"on_each_member's_sign": {"agree": 3, "disagree": 0}, "on_each_pair's_order": {"agree": 3, "disagree": 0}, "mean_difference": 0.283, "mean_absolute_difference_as_percent_of_the_mean_size": 8.9, "mean_absolute_difference_in_changes_between_members_as_percent_of_their_mean_size": 14.7}}}, {"quantity": "the change of the work function, in eV", "methods_and_checks": ["r²SCAN+rVV10, on the lowest structures that a search on learned potentials and DFT's relaxations found. A mean or a change counts from the starting surface. RPBE and rev-vdW-DF2 are single points on the r²SCAN+rVV10 structures and lattice, and of those only rev-vdW-DF2 has dispersion. The cell keeps the untreated lattice, so a modified layer can be strained. Energies have no zero-point, thermal or spin–orbit terms, and none is a barrier. Against measurements, r²SCAN+rVV10 overbound atoms on metals by a mean 12% of their bonds (28% for halogens), where RPBE erred by 5%, and its shifts of levels were off by 38%. Both missed our marks."], "members": [{"member": "bare Mo(110), at 3.6 per nm²", "r²SCAN+rVV10": -0.31, "RPBE": -0.25, "rev-vdW-DF2": -0.32}, {"member": "bare Nb(110), at 3.3 per nm²", "r²SCAN+rVV10": -0.44, "RPBE": -0.36, "rev-vdW-DF2": -0.37}, {"member": "bare W(110), at 3.5 per nm²", "r²SCAN+rVV10": -0.61, "RPBE": -0.56, "rev-vdW-DF2": -0.59}], "agreement": {"margin": 0.03, "all methods": {"on_each_member's_sign": {"agree": 3, "disagree": 0}, "on_each_pair's_order": {"agree": 3, "disagree": 0}}, "RPBE against r²SCAN+rVV10": {"on_each_member's_sign": {"agree": 3, "disagree": 0}, "on_each_pair's_order": {"agree": 3, "disagree": 0}, "mean_difference": 0.0633, "mean_absolute_difference_as_percent_of_the_mean_size": 14.0, "mean_absolute_difference_in_changes_between_members_as_percent_of_their_mean_size": 10.0}, "rev-vdW-DF2 against r²SCAN+rVV10": {"on_each_member's_sign": {"agree": 3, "disagree": 0}, "on_each_pair's_order": {"agree": 3, "disagree": 0}, "mean_difference": 0.0267, "mean_absolute_difference_as_percent_of_the_mean_size": 7.4, "mean_absolute_difference_in_changes_between_members_as_percent_of_their_mean_size": 26.7}}}]}